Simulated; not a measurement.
{"formula": "Sm3Co4Sn13", "space_group": "Pm-3n", "property": "orbital make-up of the electronic states", "method": {"name": "r²SCAN, with Löwdin's projections of the states", "program": "our DFT code", "known_error": "In our tests on 61 crystals, our DFT code and VASP agreed within 0.05 eV on a centre and 1 point on a share nine times in ten, but another choice of orbitals often changes a share by 10 to 60% of itself, and typically moves a centre by 0.1 eV, or by 0.3 for an early metal's d and 0.7 for a metal's p."}, "notes": ["Our DFT code projects the states on free atoms' orbitals, made orthogonal by Löwdin's method, and our own script averages over energy, so counts and shares are approximate.", "A shell's centre is the mean energy of the middle 80% of its filled states, over all its element's atoms, and its marks are the means around their 10% and 90% points. Its count includes its share of the bonds, so a formally empty shell has one too.", "Energies are from the Fermi level, and states are counted down to −12 eV, or −17 for Sm 5d, Sn 5s and Sn 5p. A shell may have gaps between its marks, so its centre is a mean and needn't be a level. Weight in a distant band can pull a mark far out, and the centre too.", "Densities of states are of both spins, and are converged to about 5%, except beside narrow peaks and in dips. Those at the Fermi level are averaged over about 0.1 eV, so beside a steep edge they take in its tail.", "The rest of the states lies in shells that aren't named, such as most elements' outer s, or in no orbital, as between the atoms. Most metals' empty p shells aren't projected on, so their neighbours' counts and shares take in part of that weight.", "The d shell of Sm is wide enough to take in part of the neighbours' states, so its weight in the filled states and at the Fermi level can be too high.", "These states are calculated without spin–orbit coupling, which would split Sn 5p.", "The remaining notes are on the crystal's structure and ground state.", "Sm is calculated as trivalent, with its 4f electrons held in the core, so their moment and levels are left out. Its PAW file is pslibrary's, regenerated with an added f projector that was set by agreement with VASP.", "r²SCAN puts the magnetic metals Cr, Fe and Co too low in energy beside many of their compounds, so one that has been made can seem unstable, most of all where that element is among its competing phases. r²SCAN puts grey tin, the reference for Sn, about 0.1 eV per atom too far below white tin, the metal (against the real difference in Mehl et al., arXiv:2010.07168). So a metal's formation energy can be about 0.1 eV too high for each Sn atom, as our fit to measured intermetallics also finds, with a wide scatter. That changes its energy above the hull only where elemental Sn is a competing phase.", "The ground state's values with spin–orbit coupling are our DFT code's without it, plus the changes that VASP finds in r²SCAN, since our DFT code can't add it with our PAW files that hold 4f electrons in the core."], "structure": {"cell": {"a": 9.538}, "sites": [["Sm", "6c", 0.25, 0, 0.5], ["Co", "8e", 0.25, 0.25, 0.25], ["Sn", "2a", 0, 0, 0], ["Sn", "24k", 0, 0.1579, 0.303]], "relaxed_in": "r²SCAN", "starting_structure": "a calculated one from the Materials Project"}, "values": {"filled_shells": {"Sm 5d": {"electrons_per_atom": 2.3, "centre_eV": -2.85, "lower_mark_eV": -7.7, "upper_mark_eV": -0.6}, "Co 3d": {"electrons_per_atom": 8.1, "centre_eV": -1.68, "lower_mark_eV": -3.0, "upper_mark_eV": -0.8}, "Sn 5s": {"electrons_per_atom": 1.5, "centre_eV": -7.31, "lower_mark_eV": -10.2, "upper_mark_eV": -2.6}, "Sn 5p": {"electrons_per_atom": 2.6, "centre_eV": -3.35, "lower_mark_eV": -8.1, "upper_mark_eV": -0.8}}, "states_at_the_fermi_level_per_eV_per_atom": 0.36, "mean_states_per_eV_per_atom_in_ranges_from_the_fermi_level": {"−1.5 to 0 eV": 0.8, "−0.3 to 0 eV": 0.48, "0 to 0.3 eV": 0.33, "0 to 1.5 eV": 0.52}, "shares_at_the_fermi_level_percent": {"Sn 5p": 43, "Co 3d": 26, "Sm 5d": 17, "Sn 5s": 7, "the rest": 7}, "states_at_the_fermi_level_per_eV_per_atom_of_its_element": {"Sm 5d": 0.4, "Co 3d": 0.46, "Sn 5s": 0.041, "Sn 5p": 0.24}}, "ground_state": {"method": "r²SCAN", "program": "our DFT code", "energy_above_hull_meV_per_atom": 37, "magnetic_order_without_4f_moments": "none"}, "notes_on_the_results": {"notes": ["Within 1.5 eV of the Fermi level the density of states, per eV and atom and averaged over about 0.1 eV, is highest (1.51) at −1.40 eV. It stays above half of that from −2.33 to −0.88 eV, which reaches beyond those 1.5 eV. Within 1.5 eV of the Fermi level it is lowest (0.22) at +0.15 eV."]}, "run_times": {"this_property": ["Our DFT code, r²SCAN single point with density of states (40 atoms, 4×4×4 k-mesh, 7×7×7 k-mesh for the density of states): 1.7 min on 16 vCPUs (Intel Xeon)."]}}